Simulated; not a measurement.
{"formula": "SnV4O12", "space_group": "C2", "property": "Seebeck coefficient against doping and temperature", "of": {"carriers": "holes"}, "method": {"name": "Boltzmann equation at a constant relaxation time, on r²SCAN's bands with spin–orbit coupling", "program": "The DFT code and BoltzTraP2 26.3.1"}, "notes": ["BoltzTraP2 interpolated the bands from 69 k-points that symmetry leaves distinct, and misses further points near the edges by about 1 meV.", "Each mass is that of one parabolic band with as many holes and the same conductivity or Seebeck coefficient.", "The values without an axis are for grains of all orientations side by side. In so low a symmetry the axes are the conductivity's principal ones, which are found anew at each doping and temperature.", "While one sign of carrier conducts, the coefficient depends on how the relaxation time changes with energy, and not on its length. The second set of values has scattering in proportion to the density of states, which in doped crystals missed measurements by more, nearly always falling short, and sometimes had the wrong sign.", "Doping only moves the Fermi level in the static crystal's bands, which is crude at 10²¹ per cm³. Phonon drag and polarons are left out, and whether the crystal can be so doped or so heated isn't calculated.", "The remaining notes are on the crystal's structure and ground state.", "In our tests on thirteen oxides of pentavalent V, the gap in r²SCAN was from 13% narrower than the measured one to 30% wider, and more often wider."], "caution": "Some of these results are doubtful; see the notes after them.", "values": {"net_doping_per_cm3": [1e+18, 1e+19, 1e+20, 1e+21], "seebeck_coefficient_microvolt_per_K": {"300 K": [721, 523, 326, 139], "600 K": [789, 590, 392, 194], "900 K": [832, 634, 436, 238]}, "seebeck_coefficient_with_scattering_by_density_of_states_microvolt_per_K": {"300 K": [652, 454, 257, 73], "600 K": [745, 547, 349, 154], "900 K": [806, 607, 409, 216]}, "seebeck_coefficient_by_axis_microvolt_per_K": {"best conducting": {"300 K": [714, 515, 318, 128], "600 K": [774, 576, 378, 178], "900 K": [814, 616, 418, 224]}, "second": {"300 K": [731, 533, 336, 144], "600 K": [782, 584, 385, 184], "900 K": [806, 608, 409, 208]}, "third": {"300 K": [733, 535, 341, 175], "600 K": [842, 644, 446, 252], "900 K": [898, 700, 502, 300]}}, "conductivity_over_relaxation_time_1e18_per_ohm_m_s": {"300 K": [0.0032, 0.032, 0.31, 2.5], "600 K": [0.0015, 0.015, 0.15, 1.3], "900 K": [0.001, 0.01, 0.1, 0.92]}, "conductivity_over_relaxation_time_by_axis_1e18_per_ohm_m_s": {"best conducting": {"300 K": [0.0055, 0.055, 0.53, 4.1], "600 K": [0.0024, 0.024, 0.24, 2.0], "900 K": [0.0015, 0.015, 0.15, 1.3]}, "second": {"300 K": [0.0028, 0.028, 0.27, 2.3], "600 K": [0.0014, 0.014, 0.13, 1.2], "900 K": [0.00084, 0.0084, 0.083, 0.75]}, "third": {"300 K": [0.0013, 0.013, 0.12, 0.98], "600 K": [0.00081, 0.0081, 0.081, 0.76], "900 K": [0.00072, 0.0072, 0.072, 0.69]}}, "fermi_level_below_the_valence_band_top_eV": {"300 K": [-0.16, -0.1, -0.04, 0.03], "600 K": [-0.39, -0.27, -0.15, -0.03], "900 K": [-0.63, -0.46, -0.28, -0.09]}, "conductivity_mass_in_electron_masses": {"300 K": [8.8, 8.9, 9.1, 11], "600 K": [18, 18, 19, 21], "900 K": [28, 28, 28, 31]}, "seebeck_mass_in_electron_masses": {"300 K": [5.8, 5.8, 5.8, 5.5], "600 K": [4.9, 4.9, 4.9, 4.6], "900 K": [4.6, 4.6, 4.6, 4.4]}, "highest_power_factor_over_relaxation_time_1e10_W_per_m_K2_s": {"300 K": 5.2, "600 K": 5.0, "900 K": 5.2}, "doping_at_that_power_factor_per_cm3": {"300 K": 6e+20, "600 K": 1e+21, "900 K": 1e+21}, "seebeck_coefficient_at_that_power_factor_microvolt_per_K": {"300 K": 181, "600 K": 198, "900 K": 238}, "gap_of_these_bands_eV": 3.04}, "structure": {"cell": {"a": 10.219, "b": 8.897, "c": 5.867, "beta": 110}, "sites": [["Sn", "2a", 0, -0.0071, 0], ["V", "4c", 0.1966, 0.3287, 0.9781], ["V", "4c", 0.209, 0.5084, 0.4951], ["O", "4c", 0.1163, -0.0001, 0.3557], ["O", "4c", 0.1297, 0.8295, 0.9466], ["O", "4c", 0.1349, 0.4262, 0.7041], ["O", "4c", 0.1332, 0.1519, 0.9425], ["O", "4c", 0.1496, 0.4215, 0.198], ["O", "4c", 0.1667, 0.6805, 0.4633]], "relaxed_in": "r²SCAN", "starting_structure": "a calculated one from the Materials Project"}, "ground_state": {"method": "r²SCAN", "program": "dft", "energy_above_hull_meV_per_atom": 38, "magnetic_order": "none"}, "notes_on_the_results": {"notes": ["The holes are so heavy that they may hop rather than move in bands, which the calculation assumes.", "The bands have a gap of 3.04 eV, against a gap of 3.05 eV without spin–orbit coupling.", "Within 0.3 eV of their top, the valence bands have maxima at Γ (one valley) and at the zone-boundary point k = (1, 0, −0.5) (one valley, 0.10 eV lower). Here k is in the reciprocal axes of the conventional cell. Valleys with a barrier of under 15 meV between them count as one.", "The highest power factor is sought among the dopings of 10¹⁷ to 10²¹ per cm³ that give the coefficient the carriers' own sign, and leave the Fermi level within 0.5 eV of the gap. At 900 K it is still rising at one of those limits."], "on_the_method": {"known_error": "In our only tests with gaps over 1 eV in r²SCAN, on three oxides and TiCoSb, whose gaps reach 2.2 eV, it fell short of all 14 measured coefficients, typically by a third."}}, "run_times": {"this_property": ["r²SCAN+SOC single point with band energies, 2 runs (17 atoms, 36 k-points): 37 s (bands at 52 k-points) and 45 s (bands at 57 k-points) on 16 vCPUs (AMD EPYC).", "BoltzTraP2, band interpolation and Boltzmann transport (17 atoms, 36 bands, 69 irreducible k-points): 6 s on 4 vCPUs (AMD EPYC).", "BoltzTraP2, band interpolation and search for valleys (17 atoms, 36 bands, 69 irreducible k-points): 2 s on 4 vCPUs (AMD EPYC).", "Together these used 22 vCPU-minutes."]}}